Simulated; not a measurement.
{"material": "amorphous Sc₀.₉Ti₀.₁O₁.₅₅ on GaN", "family": "amorphous insulators on GaN and silicon carbide", "design": {"channel": "GaN", "host": "Sc", "guest": "Ti", "share": 0.1, "nitrogen": 0}, "what": "one periodic stack of amorphous Sc₀.₉Ti₀.₁O₁.₅₅ and GaN(0001), with two interfaces", "formula": "Ga120Sc40Ti4H18N120O77", "method": "Quenched from the melt with the learned potential PET-MAD, and partly relaxed in r²SCAN with the channel's inner planes held. The barriers use this stack's line-up, HSE06 edges for the channel, and dielectric-dependent PBE0 edges for the vibrating glass. The channel is two mirrored halves, whose backs are capped with hydrogen and face each other across a gap.", "check_against_measurements": {"summary": "Barriers for holes were compared with 18 photoemission values from three groups, mostly of simple oxides on GaN. A change of insulator within one group's values was 0.63 eV off, against 1.03 eV for predicting no change, but among the metal oxides alone it was hardly better than predicting no change. Barriers for electrons failed the same check (1.6 eV off, no better than no change), and oxynitrides, the interface's own dipole and the other properties are unchecked.", "properties": {"barrier for holes": {"bar": "missed, with an error in a change of 0.63 eV, where 0.5 was allowed and predicting no change gives 1.03", "least_change_taken_as_resolved": "0.65 eV"}}, "failed": {"barrier for electrons": "an error in a change of 1.63 eV, against a bar of 0.50 and 1.60 for predicting no change"}}, "known_limit": "Against 12 measured cases on GaN and SiC, ten of this method's conduction edges were within about 0.8 eV, as often high as low. MgO's was about 3 eV too low, and that of an oxide of Al and Ti 1.5 eV too high. So a change in the barrier for electrons between insulators was no better than predicting none.", "caveats": ["By our own rule, a cell is partly crystallised if its cations' strongest Bragg peak is over half a perfect crystal's. Glassy ones have 0.15 to 0.4 of it, and some lie between.", "The hybrid's gaps of these glasses can miss those of real films by about 2 eV either way. Silica's is 9.9 eV against a measured 8.9 (Afanas'ev and Stesmans, 2000), and MgO's barriers on GaN are 2.3 eV for holes and 0.1 for electrons, against a measured 1.2 and 2.8 (Supardan and colleagues, 2019)."], "quench_ps": 13.8, "partly_crystallised": false, "strongest_bragg_peak_of_the_cations": 0.263, "barriers_ev": {"electrons": 1.537, "holes": 1.182}, "r2scan_gap_at_one_k_point_ev": 2.334, "largest_force_left_ev_angstrom": 0.061, "structure_from_learned_potential": {"lattice_angstrom": [[9.567, 5.524, 0.0], [-9.567, 5.524, 0.0], [0.0, 0.0, 44.524]], "sites_fractional": [["Ga", 0.0053, 0.5, 0.6301], ["Ga", 0.1698, 0.8334, 0.6295], ["Ga", 0.002, 0.9991, 0.6297], ["Ga", 0.1699, 0.3334, 0.6331], ["Ga", 0.3359, 0.6672, 0.6301], ["Ga", 0.3357, 0.1693, 0.6311], ["Ga", 0.5012, 0.4993, 0.6316], ["Ga", 0.6705, 0.8362, 0.6298], ["Ga", 0.5064, 0.0025, 0.6296], ["Ga", 0.6703, 0.335, 0.6294], ["Ga", 0.8364, 0.666, 0.6293], ["Ga", 0.8378, 0.1685, 0.6306], ["N", 0.171, 0.6683, 0.6153], ["N", 0.3372, 0.0028, 0.6165], ["N", 0.1692, 0.1682, 0.6168], ["N", 0.3355, 0.4998, 0.6167], ["N", 0.5029, 0.8341, 0.6157], ["N", 0.5007, 0.3344, 0.616], ["N", 0.6679, 0.6661, 0.6165], ["N", 0.8366, 0.0003, 0.6154], ["N", 0.6705, 0.1687, 0.6153], ["N", 0.8381, 0.5003, 0.6157], ["N", 0.0028, 0.8319, 0.6152], ["N", 0.0056, 0.3338, 0.6164], ["Ga", 0.1672, 0.6668, 0.5717], ["Ga", 0.3339, 0.0007, 0.5722], ["Ga", 0.1672, 0.1676, 0.5725], ["Ga", 0.3334, 0.4995, 0.5725], ["Ga", 0.5003, 0.8333, 0.5718], ["Ga", 0.4998, 0.3336, 0.5721], ["Ga", 0.6664, 0.6663, 0.5722], ["Ga", 0.8338, 0.0002, 0.5719], ["Ga", 0.6674, 0.1669, 0.5718], ["Ga", 0.8342, 0.4999, 0.5718], ["Ga", 0.0004, 0.8331, 0.5716], ["Ga", 0.0011, 0.3332, 0.5724], ["N", 0.0, 0.5, 0.5575], ["N", 0.1667, 0.8333, 0.5575], ["N", 0.0, 0.0, 0.5575], ["N", 0.1667, 0.3333, 0.5575], ["N", 0.3333, 0.6667, 0.5575], ["N", 0.3333, 0.1667, 0.5575], ["N", 0.5, 0.5, 0.5575], ["N", 0.6667, 0.8333, 0.5575], ["N", 0.5, 0.0, 0.5575], ["N", 0.6667, 0.3333, 0.5575], ["N", 0.8333, 0.6667, 0.5575], ["N", 0.8333, 0.1667, 0.5575], ["Ga", 0.0, 0.5, 0.5135], ["Ga", 0.1667, 0.8333, 0.5135], ["Ga", 0.0, 0.0, 0.5135], ["Ga", 0.1667, 0.3333, 0.5135], ["Ga", 0.3333, 0.6667, 0.5135], ["Ga", 0.3333, 0.1667, 0.5135], ["Ga", 0.5, 0.5, 0.5135], ["Ga", 0.6667, 0.8333, 0.5135], ["Ga", 0.5, 0.0, 0.5135], ["Ga", 0.6667, 0.3333, 0.5135], ["Ga", 0.8333, 0.6667, 0.5135], ["Ga", 0.8333, 0.1667, 0.5135], ["N", 0.1667, 0.6667, 0.4991], ["N", 0.3333, 1.0, 0.4991], ["N", 0.1667, 0.1667, 0.4991], ["N", 0.3333, 0.5, 0.4991], ["N", 0.5, 0.8333, 0.4991], ["N", 0.5, 0.3333, 0.4991], ["N", 0.6667, 0.6667, 0.4991], ["N", 0.8333, 1.0, 0.4991], ["N", 0.6667, 0.1667, 0.4991], ["N", 0.8333, 0.5, 0.4991], ["N", 0.0, 0.8333, 0.4991], ["N", 1.0, 0.3333, 0.4991], ["Ga", 0.1667, 0.6667, 0.4552], ["Ga", 0.3333, 1.0, 0.4552], ["Ga", 0.1667, 0.1667, 0.4552], ["Ga", 0.3333, 0.5, 0.4552], ["Ga", 0.5, 0.8333, 0.4552], ["Ga", 0.5, 0.3333, 0.4552], ["Ga", 0.6667, 0.6667, 0.4552], ["Ga", 0.8333, 1.0, 0.4552], ["Ga", 0.6667, 0.1667, 0.4552], ["Ga", 0.8333, 0.5, 0.4552], ["Ga", 0.0, 0.8333, 0.4552], ["Ga", 1.0, 0.3333, 0.4552], ["N", 0.0, 0.5, 0.4408], ["N", 0.1667, 0.8333, 0.4408], ["N", 0.0, 0.0, 0.4408], ["N", 0.1667, 0.3333, 0.4408], ["N", 0.3333, 0.6667, 0.4408], ["N", 0.3333, 0.1667, 0.4408], ["N", 0.5, 0.5, 0.4408], ["N", 0.6667, 0.8333, 0.4408], ["N", 0.5, 0.0, 0.4408], ["N", 0.6667, 0.3333, 0.4408], ["N", 0.8333, 0.6667, 0.4408], ["N", 0.8333, 0.1667, 0.4408], ["Ga", 0.0, 0.5, 0.3968], ["Ga", 0.1667, 0.8333, 0.3968], ["Ga", 0.0, 0.0, 0.3968], ["Ga", 0.1667, 0.3333, 0.3968], ["Ga", 0.3333, 0.6667, 0.3968], ["Ga", 0.3333, 0.1667, 0.3968], ["Ga", 0.5, 0.5, 0.3968], ["Ga", 0.6667, 0.8333, 0.3968], ["Ga", 0.5, 0.0, 0.3968], ["Ga", 0.6667, 0.3333, 0.3968], ["Ga", 0.8333, 0.6667, 0.3968], ["Ga", 0.8333, 0.1667, 0.3968], ["N", 0.1667, 0.6667, 0.3825], ["N", 0.3333, 1.0, 0.3825], ["N", 0.1667, 0.1667, 0.3825], ["N", 0.3333, 0.5, 0.3825], ["N", 0.5, 0.8333, 0.3825], ["N", 0.5, 0.3333, 0.3825], ["N", 0.6667, 0.6667, 0.3825], ["N", 0.8333, 1.0, 0.3825], ["N", 0.6667, 0.1667, 0.3825], ["N", 0.8333, 0.5, 0.3825], ["N", 0.0, 0.8333, 0.3825], ["N", 1.0, 0.3333, 0.3825], ["H", 0.3333, 1.0, 0.3596], ["H", 0.1667, 0.1667, 0.3596], ["H", 0.3333, 0.5, 0.3596], ["H", 0.5, 0.8333, 0.3596], ["H", 0.6667, 0.6667, 0.3596], ["H", 0.6667, 0.1667, 0.3596], ["H", 0.8333, 0.5, 0.3596], ["H", 0.0, 0.8333, 0.3596], ["H", 1.0, 0.3333, 0.3596], ["Ga", 0.9992, 0.4971, 0.0009], ["Ga", 0.1594, 0.8282, 0.9991], ["Ga", 0.0028, 0.0039, 0.0009], ["Ga", 0.1666, 0.3312, 0.9995], ["Ga", 0.3315, 0.6661, 0.9997], ["Ga", 0.3347, 0.1663, 0.0011], ["Ga", 0.4949, 0.4935, 0.0003], ["Ga", 0.6649, 0.8353, 0.0008], ["Ga", 0.4954, 0.9976, 0.9986], ["Ga", 0.6679, 0.3324, 0.0002], ["Ga", 0.8339, 0.6704, 0.9992], ["Ga", 0.8296, 0.1599, 0.0005], ["N", 0.1641, 0.6646, 0.0147], ["N", 0.3281, 0.9956, 0.0136], ["N", 0.1698, 0.1687, 0.0151], ["N", 0.3306, 0.4992, 0.0143], ["N", 0.4975, 0.8335, 0.014], ["N", 0.5013, 0.3308, 0.015], ["N", 0.6649, 0.6663, 0.0135], ["N", 0.8334, 0.9972, 0.015], ["N", 0.6631, 0.1622, 0.0144], ["N", 0.8333, 0.5025, 0.0136], ["N", 0.9981, 0.8344, 0.0143], ["N", 0.9977, 0.3285, 0.014], ["Ga", 0.1666, 0.6667, 0.0583], ["Ga", 0.3327, 0.9991, 0.0579], ["Ga", 0.1673, 0.1673, 0.0586], ["Ga", 0.3329, 0.5, 0.0581], ["Ga", 0.4995, 0.8336, 0.0581], ["Ga", 0.5004, 0.3331, 0.0585], ["Ga", 0.6667, 0.6667, 0.0579], ["Ga", 0.8334, 0.9996, 0.0587], ["Ga", 0.6659, 0.1657, 0.0581], ["Ga", 0.8333, 0.5006, 0.058], ["Ga", 0.0, 0.8333, 0.0582], ["Ga", 0.0, 0.3325, 0.0582], ["N", 0.0, 0.5, 0.0727], ["N", 0.1667, 0.8333, 0.0727], ["N", 0.0, 0.0, 0.0727], ["N", 0.1667, 0.3333, 0.0727], ["N", 0.3333, 0.6667, 0.0727], ["N", 0.3333, 0.1667, 0.0727], ["N", 0.5, 0.5, 0.0727], ["N", 0.6667, 0.8333, 0.0727], ["N", 0.5, 0.0, 0.0727], ["N", 0.6667, 0.3333, 0.0727], ["N", 0.8333, 0.6667, 0.0727], ["N", 0.8333, 0.1667, 0.0727], ["Ga", 0.0, 0.5, 0.1167], ["Ga", 0.1667, 0.8333, 0.1167], ["Ga", 0.0, 0.0, 0.1167], ["Ga", 0.1667, 0.3333, 0.1167], ["Ga", 0.3333, 0.6667, 0.1167], ["Ga", 0.3333, 0.1667, 0.1167], ["Ga", 0.5, 0.5, 0.1167], ["Ga", 0.6667, 0.8333, 0.1167], ["Ga", 0.5, 0.0, 0.1167], ["Ga", 0.6667, 0.3333, 0.1167], ["Ga", 0.8333, 0.6667, 0.1167], ["Ga", 0.8333, 0.1667, 0.1167], ["N", 0.1667, 0.6667, 0.131], ["N", 0.3333, 1.0, 0.131], ["N", 0.1667, 0.1667, 0.131], ["N", 0.3333, 0.5, 0.131], ["N", 0.5, 0.8333, 0.131], ["N", 0.5, 0.3333, 0.131], ["N", 0.6667, 0.6667, 0.131], ["N", 0.8333, 1.0, 0.131], ["N", 0.6667, 0.1667, 0.131], ["N", 0.8333, 0.5, 0.131], ["N", 0.0, 0.8333, 0.131], ["N", 1.0, 0.3333, 0.131], ["Ga", 0.1667, 0.6667, 0.175], ["Ga", 0.3333, 1.0, 0.175], ["Ga", 0.1667, 0.1667, 0.175], ["Ga", 0.3333, 0.5, 0.175], ["Ga", 0.5, 0.8333, 0.175], ["Ga", 0.5, 0.3333, 0.175], ["Ga", 0.6667, 0.6667, 0.175], ["Ga", 0.8333, 1.0, 0.175], ["Ga", 0.6667, 0.1667, 0.175], ["Ga", 0.8333, 0.5, 0.175], ["Ga", 0.0, 0.8333, 0.175], ["Ga", 1.0, 0.3333, 0.175], ["N", 0.0, 0.5, 0.1894], ["N", 0.1667, 0.8333, 0.1894], ["N", 0.0, 0.0, 0.1894], ["N", 0.1667, 0.3333, 0.1894], ["N", 0.3333, 0.6667, 0.1894], ["N", 0.3333, 0.1667, 0.1894], ["N", 0.5, 0.5, 0.1894], ["N", 0.6667, 0.8333, 0.1894], ["N", 0.5, 0.0, 0.1894], ["N", 0.6667, 0.3333, 0.1894], ["N", 0.8333, 0.6667, 0.1894], ["N", 0.8333, 0.1667, 0.1894], ["Ga", 0.0, 0.5, 0.2333], ["Ga", 0.1667, 0.8333, 0.2333], ["Ga", 0.0, 0.0, 0.2333], ["Ga", 0.1667, 0.3333, 0.2333], ["Ga", 0.3333, 0.6667, 0.2333], ["Ga", 0.3333, 0.1667, 0.2333], ["Ga", 0.5, 0.5, 0.2333], ["Ga", 0.6667, 0.8333, 0.2333], ["Ga", 0.5, 0.0, 0.2333], ["Ga", 0.6667, 0.3333, 0.2333], ["Ga", 0.8333, 0.6667, 0.2333], ["Ga", 0.8333, 0.1667, 0.2333], ["N", 0.1667, 0.6667, 0.2477], ["N", 0.3333, 1.0, 0.2477], ["N", 0.1667, 0.1667, 0.2477], ["N", 0.3333, 0.5, 0.2477], ["N", 0.5, 0.8333, 0.2477], ["N", 0.5, 0.3333, 0.2477], ["N", 0.6667, 0.6667, 0.2477], ["N", 0.8333, 1.0, 0.2477], ["N", 0.6667, 0.1667, 0.2477], ["N", 0.8333, 0.5, 0.2477], ["N", 0.0, 0.8333, 0.2477], ["N", 1.0, 0.3333, 0.2477], ["H", 0.3333, 1.0, 0.2706], ["H", 0.1667, 0.1667, 0.2706], ["H", 0.3333, 0.5, 0.2706], ["H", 0.5, 0.8333, 0.2706], ["H", 0.6667, 0.6667, 0.2706], ["H", 0.6667, 0.1667, 0.2706], ["H", 0.8333, 0.5, 0.2706], ["H", 0.0, 0.8333, 0.2706], ["H", 1.0, 0.3333, 0.2706], ["O", 0.8315, 0.1575, 0.6708], ["Ti", 0.8255, 0.4672, 0.8073], ["O", 0.5239, 0.69, 0.7829], ["Sc", 0.5073, 0.6714, 0.6975], ["O", 0.2406, 0.2433, 0.899], ["O", 0.5681, 0.7665, 0.8411], ["Sc", 0.6839, 0.5017, 0.699], ["Sc", 0.1781, 0.4989, 0.9344], ["O", 0.6092, 0.9658, 0.7836], ["Sc", 0.7043, 0.0253, 0.6976], ["Sc", 0.35, 0.51, 0.7698], ["O", 0.0308, 0.0339, 0.9599], ["Sc", 0.483, 0.6238, 0.8754], ["Sc", 0.8763, 0.3644, 0.8692], ["O", 0.1756, 0.3245, 0.9573], ["O", 0.3327, 0.876, 0.781], ["O", 0.0288, 0.3481, 0.8454], ["Sc", 0.9641, 0.6186, 0.9312], ["Sc", 0.9813, 0.9102, 0.8219], ["Sc", 0.1632, 0.3517, 0.8784], ["O", 0.336, 0.1711, 0.6742], ["O", 0.9558, 0.7383, 0.8973], ["O", 0.3404, 0.5239, 0.7222], ["Sc", 0.3034, 0.0039, 0.8098], ["O", 0.0207, 0.3454, 0.7315], ["Sc", 0.1477, 0.7389, 0.8688], ["O", 0.4688, 0.9917, 0.9565], ["O", 0.0181, 0.0856, 0.7843], ["O", 0.674, 0.8391, 0.6721], ["Ti", 0.4221, 0.3762, 0.834], ["O", 0.6547, 0.3401, 0.6702], ["Sc", 0.5306, 0.0227, 0.8773], ["O", 0.8398, 0.2449, 0.7894], ["Sc", 0.9894, 0.9296, 0.7557], ["O", 0.8474, 0.4982, 0.7201], ["O", 0.1719, 0.6781, 0.7221], ["O", 0.1514, 0.9129, 0.846], ["O", 0.6679, 0.6725, 0.7203], ["O", 0.1278, 0.0978, 0.7276], ["O", 0.0321, 0.5179, 0.671], ["O", 0.5022, 0.5007, 0.6744], ["O", 0.6617, 0.159, 0.7263], ["O", 0.6794, 0.1376, 0.9128], ["O", 0.9933, 0.4777, 0.9591], ["O", 0.1498, 0.0065, 0.9152], ["Sc", 0.295, 0.8203, 0.9346], ["Sc", 0.8382, 0.337, 0.7455], ["Sc", 0.1516, 0.7201, 0.7659], ["O", 0.5168, 0.8509, 0.7238], ["Ti", 0.7058, 0.9842, 0.9292], ["O", 0.9683, 0.5573, 0.8507], ["Sc", 0.957, 0.8852, 0.9265], ["O", 0.3557, 0.001, 0.7195], ["Sc", 0.4909, 0.0037, 0.7528], ["O", 0.4579, 0.991, 0.8335], ["O", 0.1004, 0.8824, 0.7853], ["O", 0.6803, 0.3172, 0.9591], ["O", 0.4782, 0.1453, 0.7828], ["O", 0.3205, 0.3229, 0.7513], ["O", 0.3324, 0.1852, 0.836], ["O", 0.7263, 0.3276, 0.8365], ["Sc", 0.4313, 0.7943, 0.8096], ["Sc", 0.343, 0.3411, 0.7026], ["O", 0.5728, 0.5062, 0.8546], ["O", 0.9605, 0.0565, 0.8441], ["Sc", 0.7628, 0.9335, 0.8643], ["O", 0.8458, 0.9762, 0.9089], ["O", 0.7271, 0.0897, 0.8503], ["O", 0.8389, 0.6938, 0.9562], ["O", 0.0059, 0.9737, 0.6703], ["Sc", 0.1343, 0.5189, 0.8168], ["O", 0.2619, 0.6938, 0.8404], ["Sc", 0.1674, 0.9963, 0.6965], ["O", 0.715, 0.3963, 0.774], ["Sc", 0.3415, 0.8333, 0.6956], ["O", 0.3446, 0.179, 0.9583], ["O", 0.3174, 0.451, 0.8452], ["O", 0.8364, 0.661, 0.6716], ["Sc", 0.5053, 0.3215, 0.7651], ["O", 0.5788, 0.8797, 0.8979], ["O", 0.6608, 0.8387, 0.9583], ["Sc", 0.6411, 0.6524, 0.9424], ["O", 0.1943, 0.3487, 0.6749], ["O", 0.5143, 0.004, 0.6719], ["O", 0.7919, 0.5988, 0.8185], ["O", 0.8256, 0.4498, 0.9051], ["O", 0.0022, 0.549, 0.7881], ["Sc", 0.2734, 0.0746, 0.8785], ["O", 0.4897, 0.4498, 0.7968], ["Sc", 0.6694, 0.8471, 0.7578], ["Sc", 0.6525, 0.1388, 0.8128], ["O", 0.1302, 0.799, 0.958], ["O", 0.1779, 0.833, 0.6717], ["O", 0.3149, 0.6699, 0.9585], ["O", 0.3208, 0.9028, 0.8919], ["O", 0.5213, 0.3331, 0.72], ["O", 0.346, 0.6751, 0.6721], ["Sc", 0.0012, 0.6534, 0.6963], ["O", 0.4722, 0.1694, 0.8925], ["O", 0.6565, 0.6597, 0.8992], ["O", 0.8222, 0.9622, 0.727], ["O", 0.9993, 0.819, 0.7198], ["O", 0.1418, 0.6475, 0.9112], ["Sc", 0.1057, 0.2379, 0.7531], ["O", 0.4999, 0.4882, 0.9599], ["O", 0.8119, 0.133, 0.9593], ["O", 0.8156, 0.7897, 0.8489], ["O", 0.269, 0.6307, 0.7832], ["O", 0.1522, 0.3631, 0.7913], ["O", 0.8091, 0.8257, 0.7855], ["Sc", 0.6588, 0.6747, 0.8133], ["Sc", 0.7916, 0.6122, 0.8692], ["Sc", 0.9698, 0.1973, 0.8132], ["O", 0.3069, 0.525, 0.9004], ["Sc", 0.5177, 0.1775, 0.9355], ["O", 0.0071, 0.3431, 0.9058], ["Sc", 0.8387, 0.8329, 0.6951], ["Sc", 0.5192, 0.1749, 0.6942], ["Ti", 0.1965, 0.1755, 0.9383], ["Sc", 0.1524, 0.4809, 0.6996], ["Sc", 0.8401, 0.3043, 0.9354]]}, "structure_after_r2scan": {"lattice_angstrom": [[9.567, 5.524, 0.0], [-9.567, 5.524, 0.0], [0.0, 0.0, 44.524]], "sites_fractional": [["Ga", 0.0047, 0.5008, 0.63], ["Ga", 0.1691, 0.8339, 0.6295], ["Ga", 0.0015, 0.9994, 0.6298], ["Ga", 0.1694, 0.3345, 0.633], ["Ga", 0.3354, 0.6679, 0.6301], ["Ga", 0.335, 0.1698, 0.6312], ["Ga", 0.5005, 0.4999, 0.6316], ["Ga", 0.6699, 0.8368, 0.6298], ["Ga", 0.5057, 0.0031, 0.6297], ["Ga", 0.6694, 0.3355, 0.6295], ["Ga", 0.8358, 0.6665, 0.6293], ["Ga", 0.8369, 0.1687, 0.6307], ["N", 0.1707, 0.669, 0.6153], ["N", 0.3367, 0.0035, 0.6166], ["N", 0.1686, 0.1688, 0.6168], ["N", 0.3352, 0.5007, 0.6166], ["N", 0.5026, 0.835, 0.6158], ["N", 0.5001, 0.335, 0.616], ["N", 0.6675, 0.6668, 0.6166], ["N", 0.8362, 0.0009, 0.6155], ["N", 0.6699, 0.1693, 0.6154], ["N", 0.8374, 0.5008, 0.6157], ["N", 0.0023, 0.8323, 0.6152], ["N", 0.0051, 0.3345, 0.6164], ["Ga", 0.1673, 0.667, 0.5718], ["Ga", 0.3339, 0.0009, 0.5723], ["Ga", 0.1671, 0.1676, 0.5726], ["Ga", 0.3333, 0.4996, 0.5726], ["Ga", 0.5002, 0.8335, 0.5719], ["Ga", 0.4996, 0.3336, 0.5722], ["Ga", 0.6663, 0.6664, 0.5723], ["Ga", 0.8338, 0.0003, 0.5719], ["Ga", 0.6673, 0.1671, 0.5719], ["Ga", 0.8341, 0.5001, 0.5719], ["Ga", 0.0003, 0.8332, 0.5717], ["Ga", 0.0011, 0.3333, 0.5725], ["N", 0.0, 0.5, 0.5575], ["N", 0.1667, 0.8333, 0.5575], ["N", 0.0, 0.0, 0.5575], ["N", 0.1667, 0.3333, 0.5575], ["N", 0.3333, 0.6667, 0.5575], ["N", 0.3333, 0.1667, 0.5575], ["N", 0.5, 0.5, 0.5575], ["N", 0.6667, 0.8333, 0.5575], ["N", 0.5, 0.0, 0.5575], ["N", 0.6667, 0.3333, 0.5575], ["N", 0.8333, 0.6667, 0.5575], ["N", 0.8333, 0.1667, 0.5575], ["Ga", 0.0, 0.5, 0.5135], ["Ga", 0.1667, 0.8333, 0.5135], ["Ga", 0.0, 0.0, 0.5135], ["Ga", 0.1667, 0.3333, 0.5135], ["Ga", 0.3333, 0.6667, 0.5135], ["Ga", 0.3333, 0.1667, 0.5135], ["Ga", 0.5, 0.5, 0.5135], ["Ga", 0.6667, 0.8333, 0.5135], ["Ga", 0.5, 0.0, 0.5135], ["Ga", 0.6667, 0.3333, 0.5135], ["Ga", 0.8333, 0.6667, 0.5135], ["Ga", 0.8333, 0.1667, 0.5135], ["N", 0.1667, 0.6667, 0.4991], ["N", 0.3333, 1.0, 0.4991], ["N", 0.1667, 0.1667, 0.4991], ["N", 0.3333, 0.5, 0.4991], ["N", 0.5, 0.8333, 0.4991], ["N", 0.5, 0.3333, 0.4991], ["N", 0.6667, 0.6667, 0.4991], ["N", 0.8333, 1.0, 0.4991], ["N", 0.6667, 0.1667, 0.4991], ["N", 0.8333, 0.5, 0.4991], ["N", 0.0, 0.8333, 0.4991], ["N", 1.0, 0.3333, 0.4991], ["Ga", 0.1667, 0.6667, 0.4552], ["Ga", 0.3333, 1.0, 0.4552], ["Ga", 0.1667, 0.1667, 0.4552], ["Ga", 0.3333, 0.5, 0.4552], ["Ga", 0.5, 0.8333, 0.4552], ["Ga", 0.5, 0.3333, 0.4552], ["Ga", 0.6667, 0.6667, 0.4552], ["Ga", 0.8333, 1.0, 0.4552], ["Ga", 0.6667, 0.1667, 0.4552], ["Ga", 0.8333, 0.5, 0.4552], ["Ga", 0.0, 0.8333, 0.4552], ["Ga", 1.0, 0.3333, 0.4552], ["N", 0.0, 0.5, 0.4408], ["N", 0.1667, 0.8333, 0.4408], ["N", 0.0, 0.0, 0.4408], ["N", 0.1667, 0.3333, 0.4408], ["N", 0.3333, 0.6667, 0.4408], ["N", 0.3333, 0.1667, 0.4408], ["N", 0.5, 0.5, 0.4408], ["N", 0.6667, 0.8333, 0.4408], ["N", 0.5, 0.0, 0.4408], ["N", 0.6667, 0.3333, 0.4408], ["N", 0.8333, 0.6667, 0.4408], ["N", 0.8333, 0.1667, 0.4408], ["Ga", 0.0, 0.5, 0.3968], ["Ga", 0.1667, 0.8333, 0.3968], ["Ga", 0.0, 0.0, 0.3968], ["Ga", 0.1667, 0.3333, 0.3968], ["Ga", 0.3333, 0.6667, 0.3968], ["Ga", 0.3333, 0.1667, 0.3968], ["Ga", 0.5, 0.5, 0.3968], ["Ga", 0.6667, 0.8333, 0.3968], ["Ga", 0.5, 0.0, 0.3968], ["Ga", 0.6667, 0.3333, 0.3968], ["Ga", 0.8333, 0.6667, 0.3968], ["Ga", 0.8333, 0.1667, 0.3968], ["N", 0.1667, 0.6667, 0.3825], ["N", 0.3333, 1.0, 0.3825], ["N", 0.1667, 0.1667, 0.3825], ["N", 0.3333, 0.5, 0.3825], ["N", 0.5, 0.8333, 0.3825], ["N", 0.5, 0.3333, 0.3825], ["N", 0.6667, 0.6667, 0.3825], ["N", 0.8333, 1.0, 0.3825], ["N", 0.6667, 0.1667, 0.3825], ["N", 0.8333, 0.5, 0.3825], ["N", 0.0, 0.8333, 0.3825], ["N", 1.0, 0.3333, 0.3825], ["H", 0.3333, 1.0, 0.3596], ["H", 0.1667, 0.1667, 0.3596], ["H", 0.3333, 0.5, 0.3596], ["H", 0.5, 0.8333, 0.3596], ["H", 0.6667, 0.6667, 0.3596], ["H", 0.6667, 0.1667, 0.3596], ["H", 0.8333, 0.5, 0.3596], ["H", 0.0, 0.8333, 0.3596], ["H", 1.0, 0.3333, 0.3596], ["Ga", 0.9982, 0.4977, 0.0007], ["Ga", 0.1592, 0.8288, 0.9989], ["Ga", 0.0014, 0.0038, 0.0007], ["Ga", 0.1652, 0.3315, 0.9992], ["Ga", 0.3302, 0.6663, 0.9995], ["Ga", 0.333, 0.1661, 0.0006], ["Ga", 0.4932, 0.4933, 0.0003], ["Ga", 0.6638, 0.8356, 0.0006], ["Ga", 0.495, 0.9982, 0.9984], ["Ga", 0.6667, 0.3326, 1.0], ["Ga", 0.8332, 0.6711, 0.9992], ["Ga", 0.8283, 0.1604, 0.0002], ["N", 0.1632, 0.665, 0.0147], ["N", 0.328, 0.9964, 0.0135], ["N", 0.1687, 0.1689, 0.0149], ["N", 0.3292, 0.4993, 0.0142], ["N", 0.4967, 0.8339, 0.0139], ["N", 0.4998, 0.3305, 0.0148], ["N", 0.6638, 0.6665, 0.0134], ["N", 0.8324, 0.9977, 0.0148], ["N", 0.6623, 0.1628, 0.0143], ["N", 0.8323, 0.5029, 0.0135], ["N", 0.9978, 0.8349, 0.0143], ["N", 0.9966, 0.3289, 0.0139], ["Ga", 0.1665, 0.6667, 0.0582], ["Ga", 0.3326, 0.9992, 0.0577], ["Ga", 0.1673, 0.1675, 0.0584], ["Ga", 0.3325, 0.5, 0.058], ["Ga", 0.4993, 0.8337, 0.058], ["Ga", 0.5002, 0.3329, 0.0584], ["Ga", 0.6666, 0.6667, 0.0578], ["Ga", 0.8334, 0.9998, 0.0585], ["Ga", 0.6657, 0.1657, 0.058], ["Ga", 0.8332, 0.5007, 0.0579], ["Ga", 1.0, 0.8334, 0.0581], ["Ga", 0.9999, 0.3326, 0.058], ["N", 0.0, 0.5, 0.0727], ["N", 0.1667, 0.8333, 0.0727], ["N", 0.0, 0.0, 0.0727], ["N", 0.1667, 0.3333, 0.0727], ["N", 0.3333, 0.6667, 0.0727], ["N", 0.3333, 0.1667, 0.0727], ["N", 0.5, 0.5, 0.0727], ["N", 0.6667, 0.8333, 0.0727], ["N", 0.5, 0.0, 0.0727], ["N", 0.6667, 0.3333, 0.0727], ["N", 0.8333, 0.6667, 0.0727], ["N", 0.8333, 0.1667, 0.0727], ["Ga", 0.0, 0.5, 0.1167], ["Ga", 0.1667, 0.8333, 0.1167], ["Ga", 0.0, 0.0, 0.1167], ["Ga", 0.1667, 0.3333, 0.1167], ["Ga", 0.3333, 0.6667, 0.1167], ["Ga", 0.3333, 0.1667, 0.1167], ["Ga", 0.5, 0.5, 0.1167], ["Ga", 0.6667, 0.8333, 0.1167], ["Ga", 0.5, 0.0, 0.1167], ["Ga", 0.6667, 0.3333, 0.1167], ["Ga", 0.8333, 0.6667, 0.1167], ["Ga", 0.8333, 0.1667, 0.1167], ["N", 0.1667, 0.6667, 0.131], ["N", 0.3333, 1.0, 0.131], ["N", 0.1667, 0.1667, 0.131], ["N", 0.3333, 0.5, 0.131], ["N", 0.5, 0.8333, 0.131], ["N", 0.5, 0.3333, 0.131], ["N", 0.6667, 0.6667, 0.131], ["N", 0.8333, 1.0, 0.131], ["N", 0.6667, 0.1667, 0.131], ["N", 0.8333, 0.5, 0.131], ["N", 0.0, 0.8333, 0.131], ["N", 1.0, 0.3333, 0.131], ["Ga", 0.1667, 0.6667, 0.175], ["Ga", 0.3333, 1.0, 0.175], ["Ga", 0.1667, 0.1667, 0.175], ["Ga", 0.3333, 0.5, 0.175], ["Ga", 0.5, 0.8333, 0.175], ["Ga", 0.5, 0.3333, 0.175], ["Ga", 0.6667, 0.6667, 0.175], ["Ga", 0.8333, 1.0, 0.175], ["Ga", 0.6667, 0.1667, 0.175], ["Ga", 0.8333, 0.5, 0.175], ["Ga", 0.0, 0.8333, 0.175], ["Ga", 1.0, 0.3333, 0.175], ["N", 0.0, 0.5, 0.1894], ["N", 0.1667, 0.8333, 0.1894], ["N", 0.0, 0.0, 0.1894], ["N", 0.1667, 0.3333, 0.1894], ["N", 0.3333, 0.6667, 0.1894], ["N", 0.3333, 0.1667, 0.1894], ["N", 0.5, 0.5, 0.1894], ["N", 0.6667, 0.8333, 0.1894], ["N", 0.5, 0.0, 0.1894], ["N", 0.6667, 0.3333, 0.1894], ["N", 0.8333, 0.6667, 0.1894], ["N", 0.8333, 0.1667, 0.1894], ["Ga", 0.0, 0.5, 0.2333], ["Ga", 0.1667, 0.8333, 0.2333], ["Ga", 0.0, 0.0, 0.2333], ["Ga", 0.1667, 0.3333, 0.2333], ["Ga", 0.3333, 0.6667, 0.2333], ["Ga", 0.3333, 0.1667, 0.2333], ["Ga", 0.5, 0.5, 0.2333], ["Ga", 0.6667, 0.8333, 0.2333], ["Ga", 0.5, 0.0, 0.2333], ["Ga", 0.6667, 0.3333, 0.2333], ["Ga", 0.8333, 0.6667, 0.2333], ["Ga", 0.8333, 0.1667, 0.2333], ["N", 0.1667, 0.6667, 0.2477], ["N", 0.3333, 1.0, 0.2477], ["N", 0.1667, 0.1667, 0.2477], ["N", 0.3333, 0.5, 0.2477], ["N", 0.5, 0.8333, 0.2477], ["N", 0.5, 0.3333, 0.2477], ["N", 0.6667, 0.6667, 0.2477], ["N", 0.8333, 1.0, 0.2477], ["N", 0.6667, 0.1667, 0.2477], ["N", 0.8333, 0.5, 0.2477], ["N", 0.0, 0.8333, 0.2477], ["N", 1.0, 0.3333, 0.2477], ["H", 0.3333, 1.0, 0.2706], ["H", 0.1667, 0.1667, 0.2706], ["H", 0.3333, 0.5, 0.2706], ["H", 0.5, 0.8333, 0.2706], ["H", 0.6667, 0.6667, 0.2706], ["H", 0.6667, 0.1667, 0.2706], ["H", 0.8333, 0.5, 0.2706], ["H", 0.0, 0.8333, 0.2706], ["H", 1.0, 0.3333, 0.2706], ["O", 0.8287, 0.1574, 0.6708], ["Ti", 0.8212, 0.4722, 0.8073], ["O", 0.5185, 0.6917, 0.7829], ["Sc", 0.5053, 0.6727, 0.6977], ["O", 0.2377, 0.2462, 0.8989], ["O", 0.5628, 0.7699, 0.8413], ["Sc", 0.6811, 0.5022, 0.6992], ["Sc", 0.1736, 0.4987, 0.9343], ["O", 0.602, 0.9661, 0.7837], ["Sc", 0.702, 0.0264, 0.6978], ["Sc", 0.3441, 0.5119, 0.7697], ["O", 0.0257, 0.0316, 0.9598], ["Sc", 0.4769, 0.6272, 0.8756], ["Sc", 0.875, 0.3709, 0.8691], ["O", 0.1708, 0.3238, 0.9571], ["O", 0.3274, 0.8784, 0.7807], ["O", 0.024, 0.3495, 0.8452], ["Sc", 0.9631, 0.623, 0.9312], ["Sc", 0.9756, 0.9124, 0.8218], ["Sc", 0.1583, 0.3527, 0.8782], ["O", 0.3338, 0.1721, 0.6742], ["O", 0.9502, 0.7396, 0.8974], ["O", 0.3383, 0.5269, 0.7222], ["Sc", 0.2974, 0.0055, 0.8095], ["O", 0.0188, 0.3471, 0.7314], ["Sc", 0.1426, 0.7433, 0.8689], ["O", 0.4702, 0.9918, 0.9562], ["O", 0.0169, 0.086, 0.7845], ["O", 0.672, 0.8399, 0.6721], ["Ti", 0.4156, 0.38, 0.8342], ["O", 0.6518, 0.3402, 0.6702], ["Sc", 0.5232, 0.024, 0.8771], ["O", 0.8333, 0.2381, 0.7882], ["Sc", 0.9837, 0.9285, 0.7558], ["O", 0.8444, 0.4987, 0.7201], ["O", 0.1693, 0.6792, 0.7221], ["O", 0.1461, 0.917, 0.8458], ["O", 0.6657, 0.6722, 0.72], ["O", 0.1241, 0.0974, 0.7279], ["O", 0.0303, 0.5194, 0.6708], ["O", 0.5002, 0.5019, 0.6743], ["O", 0.6583, 0.1597, 0.7262], ["O", 0.6733, 0.1389, 0.9125], ["O", 0.9894, 0.4783, 0.9589], ["O", 0.1362, 0.0083, 0.9137], ["Sc", 0.295, 0.8197, 0.934], ["Sc", 0.8357, 0.3377, 0.7459], ["Sc", 0.1467, 0.7207, 0.766], ["O", 0.5145, 0.8526, 0.7237], ["Ti", 0.6929, 0.9833, 0.9294], ["O", 0.9683, 0.5613, 0.8502], ["Sc", 0.9456, 0.8875, 0.9255], ["O", 0.3527, 0.002, 0.7192], ["Sc", 0.4865, 0.0064, 0.7529], ["O", 0.4506, 0.9934, 0.8333], ["O", 0.0928, 0.8786, 0.7853], ["O", 0.6756, 0.3179, 0.959], ["O", 0.4734, 0.1471, 0.7826], ["O", 0.3167, 0.3253, 0.7512], ["O", 0.3279, 0.1894, 0.8356], ["O", 0.7267, 0.3307, 0.8359], ["Sc", 0.4259, 0.7971, 0.8097], ["Sc", 0.3402, 0.3423, 0.7026], ["O", 0.566, 0.511, 0.8549], ["O", 0.9517, 0.0582, 0.8436], ["Sc", 0.7574, 0.937, 0.8641], ["O", 0.834, 0.9788, 0.9085], ["O", 0.7147, 0.0876, 0.8505], ["O", 0.8359, 0.6944, 0.9563], ["O", 0.0033, 0.9738, 0.6703], ["Sc", 0.1298, 0.5222, 0.8174], ["O", 0.2582, 0.6988, 0.8406], ["Sc", 0.1651, 0.9968, 0.6967], ["O", 0.7105, 0.3977, 0.7741], ["Sc", 0.3388, 0.8338, 0.6958], ["O", 0.3385, 0.1747, 0.9577], ["O", 0.3112, 0.4563, 0.8447], ["O", 0.8345, 0.6613, 0.6716], ["Sc", 0.5014, 0.3243, 0.7654], ["O", 0.563, 0.8766, 0.899], ["O", 0.6591, 0.8373, 0.9583], ["Sc", 0.6376, 0.651, 0.9428], ["O", 0.1931, 0.351, 0.6748], ["O", 0.512, 0.0048, 0.6719], ["O", 0.7844, 0.6004, 0.8192], ["O", 0.8228, 0.4531, 0.9051], ["O", 0.9962, 0.5472, 0.7877], ["Sc", 0.2675, 0.0778, 0.8782], ["O", 0.4847, 0.4525, 0.7971], ["Sc", 0.6642, 0.8499, 0.7582], ["Sc", 0.6472, 0.1407, 0.8126], ["O", 0.1327, 0.801, 0.9578], ["O", 0.1758, 0.8336, 0.6717], ["O", 0.3124, 0.6687, 0.9584], ["O", 0.3129, 0.9075, 0.8921], ["O", 0.5181, 0.3339, 0.7202], ["O", 0.3445, 0.6765, 0.672], ["Sc", 0.9985, 0.654, 0.6965], ["O", 0.4673, 0.172, 0.8922], ["O", 0.6545, 0.665, 0.8995], ["O", 0.8182, 0.9611, 0.7272], ["O", 0.9968, 0.8201, 0.7198], ["O", 0.1389, 0.6491, 0.9109], ["Sc", 0.1016, 0.2374, 0.753], ["O", 0.4945, 0.4873, 0.9599], ["O", 0.8054, 0.1336, 0.9592], ["O", 0.8098, 0.7922, 0.8489], ["O", 0.264, 0.6334, 0.7837], ["O", 0.1475, 0.3648, 0.7911], ["O", 0.8036, 0.8271, 0.7858], ["Sc", 0.6524, 0.6772, 0.8135], ["Sc", 0.7828, 0.6159, 0.8701], ["Sc", 0.9678, 0.2008, 0.8125], ["O", 0.3015, 0.5258, 0.9003], ["Sc", 0.5137, 0.1782, 0.9352], ["O", 0.0034, 0.3453, 0.9057], ["Sc", 0.8362, 0.8337, 0.6951], ["Sc", 0.517, 0.1759, 0.6944], ["Ti", 0.1904, 0.1746, 0.9381], ["Sc", 0.1501, 0.4826, 0.6997], ["Sc", 0.8358, 0.3052, 0.9351]]}, "definitions": "The barrier for holes is the channel's valence edge less the insulator's, and that for electrons is the insulator's conduction edge less the channel's. By our own rule, the glass's valence edge passes over one filled level for every 20 anions, which in oxides usually puts it 0.2 to 0.7 eV under the highest, and with nitrogen can put it further. Its conduction edge passes over up to as many empty levels that are spread over fewer than ten atoms.", "run_times": ["r²SCAN and HSE06 on the channel's crystal (4 atoms): 11 s on 16 vCPUs (Intel Xeon).", "melt, quench and vibrations of the glass with PET-MAD, 6 runs (107 atoms): 843 to 2,579 s each on 4 vCPUs (AMD EPYC, Intel Xeon).", "r²SCAN relaxation of the glass in the DFT code, 6 runs (107 atoms): 112 to 382 s each on 16 vCPUs (AMD EPYC, Intel Xeon).", "levels of the glass in the DFT code, once with HSE06 and twice with dielectric-dependent PBE0, 6 runs (107 atoms): 259 to 452 s each on 16 vCPUs (AMD EPYC, Intel Xeon).", "melt and quench of the insulator on the channel with PET-MAD, 10 runs (289 atoms): 601 to 1,512 s each on 16 vCPUs (AMD EPYC, Intel Xeon).", "r²SCAN relaxation of the stack in the DFT code, 10 runs (379 atoms): 376 to 1,057 s each on 16 vCPUs (AMD EPYC, Intel Xeon)."]}